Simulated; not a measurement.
{"formula": "EuRh2", "space_group": "Fd-3m", "property": "surface energy and work function", "of": {"face": "(3 1 1)", "terminations": ["Eu, with 3 Rh at 0.29 Å beneath it as cut", "Rh, with Eu at 0.86 Å beneath it as cut"]}, "method": {"name": "r²SCAN on a slab", "program": "dft", "known_error": "In our r²SCAN tests on four faces of Fe and Ni, work functions were 0.25 to 1.0 eV too low, and Fe's mean surface energy matched measurement; other magnets' are untested."}, "notes": ["The slab was started in the crystal's magnetic order, and no other was tried at the face.", "The surface stress is rough: in our test on one face of a metal, it went from 0.8 to 1.9 N/m with the mesh and the thickness.", "The moments are sizes, for each element's outermost atoms, however deep those lie. Each is within a sphere whose radius is about 0.4 of its atom's shortest bond, so a change in that bond at the face changes the value by that alone.", "The cut breaks 31.4 Eu–Rh (3.15 Å), 14.7 Rh–Rh (2.68 Å) and 6.3 Eu–Eu (3.29 Å) bonds per nm², for the two new faces together.", "The slab's two sides differ, so its energy and stress are their means, and any pair of numbers is in the order of the terminations.", "The slab is bare and stoichiometric. A learned potential (PET-OMat) chose its cut and starting positions, from which r²SCAN relaxed it, with its middle held. A reconstruction may have been missed, and no other thickness was tried.", "The remaining notes are on the crystal's structure and ground state.", "r²SCAN puts Eu's filled 4f levels too high, which narrows the gap of a compound of divalent Eu or closes it, and its volume can be 5% too small. It also binds trivalent Eu too weakly, by about 0.6 eV for each Eu atom beyond its usual error, in our test against measurement.", "r²SCAN can give a metal moments that are too large, or that the real one lacks, and can choose the wrong order."], "structure": {"origin_choice": 2, "cell": {"a": 7.591}, "sites": [["Eu", "8a", 0.125, 0.125, 0.125], ["Rh", "16d", 0.5, 0.5, 0.5]], "relaxed_in": "r²SCAN", "starting_structure": "a measured one from the Crystallography Open Database", "slab": {"atoms": 30, "thickness_A": 11.4, "surface_cell": {"a": 5.37, "b": 9.3, "gamma": 106.8}}}, "values": {"mean_surface_energy_J_per_m2": 1.61, "work_function_eV": [3.19, 3.63], "mean_tensile_surface_stress_averaged_over_directions_N_per_m": 1.8, "outer_atoms_move_out_from_slab_middle_A": [{"Eu": 0.14}, {"Rh": -0.28}], "moment_within_spheres_of_topmost_atoms_μB": [{"Eu": 6.8, "Rh": 0.52}, {"Eu": 6.8, "Rh": 0.51}], "their_moment_within_spheres_in_the_crystal_μB": [{"Eu": 6.71, "Rh": 0.37}, {"Eu": 6.71, "Rh": 0.37}]}, "ground_state": {"method": "r²SCAN", "program": "dft", "energy_above_hull_meV_per_atom": 0, "magnetic_order": "ferromagnetic"}, "notes_on_the_results": {"notes": ["Another cut of this face gives 1.59 J/m²."]}, "run_times": {"this_property": ["The learned potential PET-OMat, first guess at the structure, which DFT may not use (6 atoms): 11 s on 4 vCPUs (Intel Xeon).", "The learned potential PET-OMat, screening and relaxations of candidate slabs, 3 runs (at most 96 atoms): from 45 s (1 face) to 81 s (7 faces) on 16 vCPUs, summing to 3.2 min.", "r²SCAN relaxation in a fixed cell, 6 runs (spin-polarised, cell with vacuum): from 32 s (18 atoms, 49 k-points, 5 steps) to 6.9 min (60 atoms, 16 k-points, 5 steps) on 16 vCPUs (AMD EPYC), summing to 16 min.", "r²SCAN single point, 10 runs (spin-polarised): from 76 s (18 atoms, 121 k-points, cell with vacuum) to 7.3 min (60 atoms, 36 k-points, cell with vacuum) on 16 vCPUs, summing to 30 min.", "r²SCAN single point, 2 runs (6 atoms, spin-polarised): 1.9 min (1,815 k-points) and 3.4 min (1,914 k-points) on 4 vCPUs (AMD EPYC).", "Together these used 13 vCPU-hours.", "These runs were for 6 cuts of its faces together."]}}